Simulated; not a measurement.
{"formula": "Hf2Ti3Bi", "space_group": "Fmmm", "property": "magnetic ground state among collinear orders", "method": {"name": "r²SCAN", "program": "dft", "known_error": "On metals with no moment on V to Ni or in an f shell in our tests, it told rightly whether a magnet has a net moment or is an antiferromagnet in 4 of 7, gave moments to 7 of 18 that have no magnetic order, and made weak magnets' moments several times too large. Its competing phases and elements may have used any of our builds. Put on one zero, their energies agreed within 0.13 meV per atom in nine of ten, but about one magnetic run in fifty ended in another state."}, "notes": ["The moments are spins alone, and a site's is that within a sphere whose radius is about 0.4 of its atom's shortest bond.", "A label such as Ti1 counts that element's sites, in the structure's order.", "The values with spin–orbit coupling rest on a further run, with no atom moved and the spins started along c. All the others leave it out."], "caution": "Some of these results are doubtful; see the notes after them.", "structure": {"cell": {"a": 6.033, "b": 9.686, "c": 16.647}, "sites": [["Hf", "8f", 0.25, 0.25, 0.25], ["Hf", "8g", 0.2392, 0, 0], ["Ti", "8i", 0, 0, 0.157], ["Ti", "16m", 0, 0.2497, 0.0795], ["Bi", "8i", 0, 0, 0.3309]], "relaxed_in": "r²SCAN", "starting_structure": "a calculated one from the Alexandria database"}, "values": {"magnetic_order": "antiferromagnetic", "kind_of_order_is_decided_in_this_method": true, "net_moment_μB_per_formula_unit": 0.0, "site_moments_μB": {"Ti1": [0.57, -0.57], "Ti2": [0.57, -0.57]}, "with_spin_orbit": {"sizes_of_spin_moments_μB": {"Ti": 0.58}}, "without_it_on_the_same_k_points": {"sizes_of_spin_moments_μB": {"Ti": 0.58}}, "list_of_orders": [{"order": "the ground state's order (spins opposed in all of the Ti2–Ti2 pairs at 2.63 Å, all of the Ti1–Ti2 pairs at 2.74 Å, none of the Ti2–Ti2 pairs at 3.02 Å, all of the Ti1–Ti1 pairs at 4.39 Å and all at 5.14 Å)", "energy_meV_per_magnetic_atom": -0.5}, {"order": "spins opposed in none of the Ti2–Ti2 pairs at 2.63 Å, all of the Ti1–Ti2 pairs at 2.74 Å, none of the Ti2–Ti2 pairs at 3.02 Å, all of the Ti1–Ti1 pairs at 4.39 Å and none at 5.14 Å", "energy_meV_per_magnetic_atom": -0.3}, {"order": "spins opposed in none of the Ti2–Ti2 pairs at 2.63 Å, all of the Ti1–Ti2 pairs at 2.74 Å, none of the Ti2–Ti2 pairs at 3.02 Å, none of the Ti1–Ti1 pairs at 4.39 Å and none at 5.14 Å (0.4 μB on Ti)", "energy_meV_per_magnetic_atom": 0}]}, "ground_state": {"method": "r²SCAN", "program": "dft", "energy_above_hull_meV_per_atom": 81}, "notes_on_the_results": {"notes": ["By their coarse meshes of k-points, the list's energies can be several meV off.", "Spins are opposed in all of the Ti2–Ti2 pairs at 2.65 Å and in all of the Ti1–Ti2 pairs at 2.74 Å. The spins form alternating (011) layers, 1.4 to 2.7 Å apart. DFT often gives a metal weak moments that the real one lacks, so this one's may not be real.", "This is the lowest state found from 26 collinear starts. The list's distances and energies, per Ti, are from rougher runs with fewer k-points, on the structure relaxed from parallel spins. With the two compared states relaxed and with the full k-points, this state lies 3.0 meV per Ti below the state that parallel spins led to. Some spins of a parallel start turned over by themselves, so there is no relaxed parallel state to compare with. The list leaves out further states, from +4.0 up."]}}